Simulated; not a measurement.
{"formula": "BaSrCo2O6", "space_group": "P-6m2", "property": "refractive index and optical absorption", "method": {"name": "r²SCAN+U by independent particles, moved to HSE06's gap, without excitons, local fields, phonons or spin–orbit coupling", "program": "dft", "known_error": "We have no test on magnets, and in our tests on 54 other crystals with direct gaps over 1.2 eV, it missed the refractive index measured below the gap by 3% on average."}, "notes": ["In a magnet one shift for all transitions is crude, and those within an ion's own shell, which colour many such crystals, are missing.", "The onsets share the error of HSE06's gap. In our tests on 44 magnetic insulators of 3d metals, HSE06 missed the measured gap, mostly an edge of absorption, by 0.7 eV on average, and was usually too wide.", "Coordinates of k are in the reciprocal axes of the conventional cell.", "The remaining notes are on the crystal's structure and ground state.", "In our tests on oxides, the gap in r²SCAN with a U missed measured ones by 0.5 eV on average, and was about as often too wide as too narrow.", "r²SCAN+U can choose the wrong magnetic order, or give one to a crystal that really has none."], "caution": "Some of these results are doubtful; see the notes after them.", "structure": {"cell": {"a": 5.547, "c": 4.736}, "sites": [["Ba", "1a", 0, 0, 0], ["Sr", "1d", "1/3", "2/3", 0.5], ["Co", "2i", "2/3", "1/3", 0.2496], ["O", "3j", 0.5153, 0.4847, 0], ["O", "3k", 0.8172, 0.1828, 0.5]], "relaxed_in": "r²SCAN+U (U = 2.3 eV on Co)", "starting_structure": "a calculated one from the Materials Project"}, "values": {"refractive_index_at_long_wavelengths": 2.34, "electronic_permittivity": 5.49, "refractive_index_at_589_nm": 2.52, "refractive_index_at_589_nm_by_polarisation": {"across c": 2.38, "along c": 2.77}, "birefringence_at_long_wavelengths": 0.301, "birefringence_at_589_nm": 0.393, "abbe_number": null, "onset_of_direct_absorption_at_1_per_μm_eV": 2.86, "onset_above_band_gap_eV": 0.19, "onset_of_direct_absorption_at_10_per_μm_eV": 3.01, "direct_absorption_at_589_nm_per_μm": 0, "efficiency_of_an_ideal_solar_cell_0.5_μm_thick_by_direct_absorption_percent": 7.2}, "ground_state": {"method": "r²SCAN+U", "program": "dft", "energy_above_hull_meV_per_atom": 21, "magnetic_order": "ferromagnetic", "kind_of_order_is_decided_in_this_method": false}, "notes_on_the_results": {"notes": ["Every transition is moved up by 1.22 eV, which makes the least direct gap 2.68 eV, as in HSE06. That is also its band gap, to within 0.02 eV.", "The transition across r²SCAN+U's least direct gap, at a point near k = (0.23, 0, 0), is weak: its Kane energy 2|p|²/m is 0.03 eV, as a mean over polarisations (0.05 across c and 0.00 along c). No transition at that point up to 3.0 eV higher has a mean Kane energy of 1 eV.", "Some polarisation reaches 1 per μm at 2.68 eV, and at 2.94 eV all of them do, a spread of 0.26 eV. By axis, it is first reached at 2.70 eV across c and 2.94 eV along c. In between, the strongest absorption falls back to 1.6 per μm, at 2.84 eV.", "Up to 10 eV, the mean ε₂, smoothed, has peaks of 2.6 at 3.2 eV, 8.2 at 4.1 eV and 7.4 at 5.4 eV.", "The mean index rises by 0.1853 from 656 to 486 nm, for an Abbe number of 8.2, which doesn't count, since the crystal absorbs at or near those wavelengths.", "Sunlight (AM1.5G) offers 4.3 mA/cm² above the band gap of 2.67 eV, of which a film 500 nm thick on a mirror, with no reflection at its front, absorbs 3.3. With only the radiative loss of a perfect absorber with that gap, a film's efficiency would be 7.2%.", "The order of its spins splits polarisations that the given structure makes alike, so the spread of the onsets is unsure, and the birefringence may owe something to that order.", "The remaining notes are on the crystal's structure and ground state.", "The magnetic order is undecided, since the lowest states are too close to rank with confidence."]}, "run_times": {"this_property": ["HSE06 single point with band energies (10 atoms, 64 k-points, bands at 3 k-points, spin-polarised): 63 s on 16 vCPUs (AMD EPYC).", "r²SCAN+U single point with independent-particle optics, 2 runs (10 atoms, 300 k-points, spin-polarised): 1.8 min (1 k-point for the optics, 34 empty bands) and 17 min (49 empty bands) on 4 vCPUs (AMD EPYC).", "Together these used 93 vCPU-minutes."]}}